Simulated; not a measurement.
{"formula": "K2PrZr(PO4)3", "space_group": "P2_13", "property": "orbital make-up of the electronic states", "method": {"name": "r²SCAN, with Löwdin's projections of the states", "program": "our DFT code", "known_error": "In our tests on 61 crystals, our DFT code and VASP agreed within 0.05 eV on a centre and 1 point on a share nine times in ten, but another choice of orbitals often changes a share by 10 to 60% of itself, and typically moves a centre by 0.1 eV, or by 0.3 for an early metal's d and 0.7 for a metal's p."}, "notes": ["Our DFT code projects the states on free atoms' orbitals, made orthogonal by Löwdin's method, and our own script averages over energy, so counts and shares are approximate.", "A shell's centre is the mean energy of the middle 80% of its filled states, over all its element's atoms, and its marks are the means around their 10% and 90% points. Its count includes its share of the bonds, so a formally empty shell has one too.", "What a shell has below the lowest energy that is counted, as in the 2s bands of N, O and F, is left out, so its count can be short.", "Energies are from the valence-band top, and states are counted down to −12 eV, or −17 for K 3p. A shell may have gaps between its marks, so its centre is a mean and needn't be a level. Weight in a distant band can pull a mark far out, and the centre too.", "The shares of the highest filled and the lowest empty state are means over any states that are degenerate with them. Those within 0.3 eV can differ, since a flatter band nearby can outweigh that state.", "The rest of the states lies in shells that aren't named, such as most elements' outer s, or in no orbital, as between the atoms. Most metals' empty p shells aren't projected on, so their neighbours' counts and shares take in part of that weight.", "The d shell of Pr is wide enough to take in part of the neighbours' states, so its weight in the filled states can be too high.", "The remaining notes are on the crystal's structure and ground state.", "Pr is calculated as trivalent, with its 4f electrons held in the core, so their moment and levels are left out. Its PAW file is pslibrary's, regenerated with an added f projector that was set by agreement with VASP.", "Pr's filled 4f level can really lie above the anions' bands, and narrow the gap greatly.", "The gap in r²SCAN is usually too narrow, unless a real 4f level lies inside it."], "structure": {"cell": {"a": 10.525}, "sites": [["K", "4a", 0.0742, 0.0742, 0.0742], ["K", "4a", 0.3054, 0.3054, 0.3054], ["Pr", "4a", 0.5748, 0.5748, 0.5748], ["Zr", "4a", 0.8541, 0.8541, 0.8541], ["P", "12b", 0.045, 0.7514, 0.1175], ["O", "12b", 0.0078, 0.4806, 0.7062], ["O", "12b", 0.0132, 0.1258, 0.3399], ["O", "12b", 0.0257, 0.855, 0.2167], ["O", "12b", 0.0864, 0.1883, 0.7368]], "relaxed_in": "r²SCAN", "starting_structure": "a calculated one from the Materials Project"}, "values": {"filled_shells": {"K 3p": {"electrons_per_atom": 6.0, "centre_eV": -11.52, "lower_mark_eV": -12.0, "upper_mark_eV": -11.0}, "Pr 5d": {"electrons_per_atom": 1.1, "centre_eV": -3.15, "lower_mark_eV": -6.1, "upper_mark_eV": -0.6}, "Zr 4d": {"electrons_per_atom": 1.8, "centre_eV": -3.96, "lower_mark_eV": -7.5, "upper_mark_eV": -1.1}, "P 3p": {"electrons_per_atom": 1.0, "centre_eV": -4.7, "lower_mark_eV": -5.6, "upper_mark_eV": -2.5}, "O 2p": {"electrons_per_atom": 5.0, "centre_eV": -2.41, "lower_mark_eV": -5.7, "upper_mark_eV": -0.3}}, "shares_within_0.3_eV_of_the_valence_band_top_percent": {"O 2p": 98, "Pr 5d": 1, "the rest": 1}, "shares_within_0.3_eV_of_the_conduction_band_bottom_percent": {"Zr 4d": 76, "O 2p": 12, "P 3p": 3, "Pr 5d": 3, "the rest": 6}, "shares_of_the_highest_filled_state_percent": {"O 2p": 99, "the rest": 1}, "shares_of_the_lowest_empty_state_percent": {"Zr 4d": 74, "O 2p": 10, "P 3p": 5, "Pr 5d": 3, "the rest": 8}}, "ground_state": {"method": "r²SCAN", "program": "our DFT code", "energy_above_hull_meV_per_atom": 25, "magnetic_order_without_4f_moments": "none"}, "notes_on_the_results": {"notes": ["The highest energy at which K 3p holds most of the states is −11.00 eV, and the next band begins 3.05 eV above that."]}, "run_times": {"this_property": ["Our DFT code, r²SCAN single point with density of states (76 atoms, 3×3×3 k-mesh, 6×6×6 k-mesh for the density of states): 3.6 min on 16 vCPUs (AMD EPYC)."]}}